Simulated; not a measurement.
{"formula": "RbLaS2", "space_group": "R-3m", "property": "electronic permittivity and Born charges", "method": {"name": "HSE06 perturbation theory, with the ions held, on the structure from r²SCAN+rVV10", "program": "dft", "known_error": "In our tests of HSE06 on 19 crystals without moments, the electronic permittivity was typically 2% from the measured one, and at worst 35% too low."}, "notes": ["The indices and the reflectance, at normal incidence, hold well below the gap and above the vibrations, and the polarisability is by Clausius and Mossotti's relation. A single permittivity is a mean over directions, and the single index and the reflectance follow from the mean electronic permittivity. The principal indices are listed lowest first, and the birefringence is their spread.", "Tensors have x along a and y in the plane of a and b, and a Born tensor is that of the atom at its site's listed position, with a row for each direction of the field.", "The structure's stability wasn't tested in HSE06.", "The remaining notes are on the crystal's structure and ground state.", "The gap in r²SCAN+rVV10 is typically 20 to 30% too narrow, by our tests."], "values": {"electronic_permittivity": 4.22, "refractive_index": 2.05, "principal_refractive_indices": [1.911, 2.121, 2.121], "birefringence": 0.211, "reflectance_below_the_gap": 0.119, "electronic_polarisability_Å3_per_formula_unit": 15.0, "electronic_permittivity_tensor": [[4.5, 0, 0], [0, 4.5, 0], [0, 0, 3.65]], "born_charges_e": [{"site": "Rb", "mean": 1.27, "tensor": [[1.05, 0, 0], [0, 1.05, 0], [0, 0, 1.71]]}, {"site": "La", "mean": 3.63, "tensor": [[4.39, 0, 0], [0, 4.39, 0], [0, 0, 2.11]]}, {"site": "S", "mean": -2.45, "tensor": [[-2.72, 0, 0], [0, -2.72, 0], [0, 0, -1.91]]}]}, "structure": {"cell": {"a": 4.296, "c": 22.793}, "sites": [["Rb", "3a", 0, 0, 0], ["La", "3b", 0, 0, 0.5], ["S", "6c", 0, 0, 0.2337]], "relaxed_in": "r²SCAN+rVV10", "starting_structure": "a measured one from the Crystallography Open Database"}, "ground_state": {"method": "r²SCAN+rVV10", "program": "dft", "energy_above_hull_meV_per_atom": 0, "magnetic_order": "none"}, "run_times": {"this_property": ["HSE06 single point (4 atoms, 25 k-points): 8 s on 16 vCPUs (AMD EPYC).", "HSE06 DFPT permittivity and Born charges with their ground state (4 atoms, 25 k-points): 40 s on 16 vCPUs (AMD EPYC).", "HSE06 DFPT permittivity and Born charges with their ground state (4 atoms, 100 k-points, 240-point k-mesh for the field's response in a reduced basis, 3×3×3 k-mesh for the exact exchange in that response): 10 min on 32 vCPUs (AMD EPYC).", "Together these used 5.7 vCPU-hours."]}}